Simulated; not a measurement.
{"material": "Si₀.₈₇₅Sn₀.₁₂₅/Si on Si₀.₇₅Ge₀.₂₅(001)", "family": "junctions of silicon, germanium and tin", "design": {"substrate": "Si0.75Ge0.25", "face": "001", "first": "Si0.875Sn0.125", "second": "Si"}, "junction": "Si₀.₈₇₅Sn₀.₁₂₅/Si on Si₀.₇₅Ge₀.₂₅(001)", "substrate": "Si0.75Ge0.25", "face": "001", "method": "VASP. Each layer is strained to the substrate's lattice and relaxed in r²SCAN+rVV10. Its band edges are HSE06's, plus the shift that spin–orbit coupling gives the valence edge in r²SCAN. A superlattice of the two, relaxed in r²SCAN, lines them up. An alloy's conduction edge is the centre of its lowest unfolded valley. Its valence edge comes from the centre of its cell's three top levels, split again by the standard three-band formula, with its parents' calculated splitting under this strain and the cell's own strength of spin–orbit coupling.", "check_against_measurements": {"summary": "Against 19 measured junctions on (001), the barrier for holes missed by 0.10 eV on average, which passed narrowly. Most were measured by only one laboratory each, 17 have pure silicon as one side, and only three differ in tin, by up to 10%. The four barriers for electrons all join silicon to alloys with at most 35% germanium, so those in germanium-rich or tin alloys are unchecked, as are junctions of germanium with its tin alloys, the (110) face and the gaps.", "properties": {"barrier for holes": {"bar": "met", "least_change_taken_as_resolved": "0.2 eV"}, "barrier for electrons": {"bar": "missed, with only four measured junctions against the six needed, though those were 0.05 eV off on average", "least_change_taken_as_resolved": "0.2 eV"}}}, "limits": "The atoms are at rest and the interfaces abrupt. Each layer is taken as coherent and uniform, whether or not it could be grown so. This method's gaps are mostly too small, by up to about 0.3 eV in cubic III–V compounds, 0.5 in cubic II–VI ones and 0.9 in ZnO, so it can close a narrow gap that is really open. Against the centre of the top levels in cells of 256 atoms, in r²SCAN without spin–orbit coupling, an alloy's valence edge was mostly within 0.04 eV, but up to 0.12 too low in alloys of very unlike anions, whose highest, partly localised level lay up to 0.18 above it. The small cell also mixes the valleys, so the conduction edge can lie 0.3 eV above the cell's lowest level, and is then uncertain by about 0.1.", "definition": "A barrier is the step in energy that a carrier meets in passing from the first layer into the second, as the mean of the superlattice's two interfaces. For electrons it is the second layer's conduction edge less the first's, and for holes the first layer's valence edge less the second's.", "barriers_eV": {"HSE06": {"electrons": -0.124, "holes": 0.302}, "HSE06 with spin–orbit coupling": {"electrons": -0.124, "holes": 0.365}}, "alignment_as_calculated": "of type II, with electrons in the second layer and holes in the first, whose edges lie 0.60 eV apart, though its smaller barrier is near enough to zero for the method's error to change the type", "first_layer": {"material": "Si0.875Sn0.125", "cell": "one special quasirandom structure of 32 atoms", "unstrained_a_by_Vegards_law_A": 5.569, "mean_strain_in_plane_percent": -1.49, "strain_along_growth_axis_percent": 1.04, "mean_tensile_stress_in_plane_GPa": -2.4, "mean_bond_lengths_A": {"Si–Si": 2.358, "Si–Sn": 2.522, "Sn–Sn": 2.681}, "band_gap_eV": {"HSE06": 0.787, "HSE06 with spin–orbit coupling": 0.721}, "HSE06_valleys_above_conduction_edge_eV": {"Δ": [0.0, 0.0, 0.15], "X": [0.04, 0.08, 0.18], "L": [0.91, 0.89, 0.9, 0.89], "Γ": [1.84]}, "splitting_of_top_two_valence_bands_from_its_parents_under_this_strain_eV": 0.086, "small_cells_own_highest_level_above_the_valence_edge_eV": 0.069, "structure_before_relaxing": {"cell_A": [[7.758, 0.0, 0.0], [0.0, 7.758, 0.0], [0.0, 0.0, 11.296]], "symbols": ["Si", "Si", "Si", "Si", "Si", "Si", "Si", "Si", "Si", "Si", "Si", "Si", "Si", "Si", "Si", "Si", "Si", "Si", "Si", "Sn", "Si", "Sn", "Si", "Sn", "Si", "Si", "Si", "Si", "Si", "Si", "Sn", "Si"], "positions_A": [[0.0, 0.0, 0.706], [1.94, 0.0, 2.118], [1.94, 1.94, 3.53], [0.0, 1.94, 4.942], [0.0, 0.0, 6.354], [1.94, 0.0, 7.766], [1.94, 1.94, 9.178], [0.0, 1.94, 10.59], [0.0, 3.879, 0.706], [1.94, 3.879, 2.118], [1.94, 5.819, 3.53], [0.0, 5.819, 4.942], [0.0, 3.879, 6.354], [1.94, 3.879, 7.766], [1.94, 5.819, 9.178], [0.0, 5.819, 10.59], [3.879, 0.0, 0.706], [5.819, 0.0, 2.118], [5.819, 1.94, 3.53], [3.879, 1.94, 4.942], [3.879, 0.0, 6.354], [5.819, 0.0, 7.766], [5.819, 1.94, 9.178], [3.879, 1.94, 10.59], [3.879, 3.879, 0.706], [5.819, 3.879, 2.118], [5.819, 5.819, 3.53], [3.879, 5.819, 4.942], [3.879, 3.879, 6.354], [5.819, 3.879, 7.766], [5.819, 5.819, 9.178], [3.879, 5.819, 10.59]]}, "structure_after_relaxing": {"cell_A": [[7.758, 0.0, 0.0], [0.0, 7.758, 0.0], [0.0, 0.0, 11.253]], "symbols": ["Si", "Si", "Si", "Si", "Si", "Si", "Si", "Si", "Si", "Si", "Si", "Si", "Si", "Si", "Si", "Si", "Si", "Si", "Si", "Sn", "Si", "Sn", "Si", "Sn", "Si", "Si", "Si", "Si", "Si", "Si", "Sn", "Si"], "positions_A": [[0.022, 0.006, 0.704], [1.902, -0.017, 2.14], [1.825, 1.954, 3.397], [0.038, 1.957, 4.865], [0.133, -0.009, 6.168], [1.886, -0.043, 7.732], [1.83, 1.936, 9.035], [0.032, 1.965, 10.56], [0.041, 3.886, 0.724], [1.903, 3.892, 2.136], [1.92, 5.793, 3.515], [0.022, 5.797, 4.887], [0.028, 3.887, 6.273], [1.905, 3.914, 7.741], [1.909, 5.815, 9.179], [0.132, 5.813, 10.679], [3.859, -0.082, 0.836], [5.859, -0.039, 2.112], [5.935, 1.937, 3.42], [3.848, 1.952, 4.875], [3.73, -0.116, 6.305], [5.852, 0.064, 7.631], [5.946, 2.065, 9.127], [3.866, 1.958, 10.562], [3.845, 3.967, 0.857], [5.86, 3.914, 2.113], [5.84, 5.816, 3.544], [3.857, 5.785, 4.901], [3.865, 3.969, 6.409], [5.865, 3.833, 7.639], [5.818, 5.72, 9.295], [3.728, 5.809, 10.697]]}}, "second_layer": {"material": "Si", "cell": "four atoms", "unstrained_a_by_Vegards_law_A": 5.432, "mean_strain_in_plane_percent": 0.99, "strain_along_growth_axis_percent": -0.77, "mean_tensile_stress_in_plane_GPa": 1.8, "mean_bond_lengths_A": {"Si–Si": 2.362}, "band_gap_eV": {"HSE06": 0.964, "HSE06 with spin–orbit coupling": 0.961}, "HSE06_valleys_above_conduction_edge_eV": {"Δ": [0.16, 0.16, 0.0], "X": [0.31, 0.31, 0.16], "L": [1.12, 1.12, 1.12, 1.12], "Γ": [2.22]}, "r2SCAN_splitting_of_top_two_valence_bands_eV": 0.117, "structure_before_relaxing": {"cell_A": [[3.879, 0.0, 0.0], [0.0, 3.879, 0.0], [0.0, 0.0, 5.382]], "symbols": ["Si", "Si", "Si", "Si"], "positions_A": [[0.0, 0.0, 0.673], [1.94, 0.0, 2.018], [1.94, 1.94, 3.364], [0.0, 1.94, 4.709]]}, "structure_after_relaxing": {"cell_A": [[3.879, 0.0, 0.0], [0.0, 3.879, 0.0], [0.0, 0.0, 5.39]], "symbols": ["Si", "Si", "Si", "Si"], "positions_A": [[-0.0, 0.0, 0.674], [1.94, -0.0, 2.021], [1.94, 1.94, 3.369], [0.0, 1.94, 4.716]]}}, "superlattice_before_relaxing": {"cell_A": [[7.758, 0.0, 0.0], [0.0, 7.758, 0.0], [0.0, 0.0, 33.05]], "symbols": ["Si", "Si", "Si", "Si", "Si", "Si", "Si", "Si", "Si", "Si", "Si", "Si", "Si", "Si", "Si", "Si", "Si", "Si", "Si", "Sn", "Si", "Sn", "Si", "Sn", "Si", "Si", "Si", "Si", "Si", "Si", "Sn", "Si", "Si", "Si", "Si", "Si", "Si", "Si", "Si", "Si", "Si", "Si", "Si", "Sn", "Si", "Si", "Si", "Si", "Si", "Si", "Si", "Si", "Si", "Si", "Si", "Si", "Si", "Si", "Si", "Si", "Si", "Si", "Si", "Si", "Si", "Si", "Si", "Si", "Si", "Si", "Si", "Si", "Si", "Si", "Si", "Si", "Si", "Si", "Si", "Si", "Si", "Si", "Si", "Si", "Si", "Si", "Si", "Si", "Si", "Si", "Si", "Si", "Si", "Si", "Si", "Si"], "positions_A": [[0.022, 0.006, 0.704], [1.902, 7.741, 2.14], [1.825, 1.954, 3.397], [0.038, 1.957, 4.865], [0.133, 7.75, 6.168], [1.886, 7.715, 7.732], [1.83, 1.936, 9.035], [0.032, 1.965, 10.56], [0.041, 3.886, 0.724], [1.903, 3.892, 2.136], [1.92, 5.793, 3.515], [0.022, 5.797, 4.887], [0.028, 3.887, 6.273], [1.905, 3.914, 7.741], [1.909, 5.815, 9.179], [0.132, 5.813, 10.679], [3.859, 7.677, 0.836], [5.859, 7.72, 2.112], [5.935, 1.937, 3.42], [3.848, 1.952, 4.875], [3.73, 7.642, 6.305], [5.852, 0.064, 7.631], [5.946, 2.065, 9.127], [3.866, 1.958, 10.562], [3.845, 3.967, 0.857], [5.86, 3.914, 2.113], [5.84, 5.816, 3.544], [3.857, 5.785, 4.901], [3.865, 3.969, 6.409], [5.865, 3.833, 7.639], [5.818, 5.72, 9.295], [3.728, 5.809, 10.697], [0.022, 0.006, 11.957], [1.902, 7.741, 13.394], [1.825, 1.954, 14.65], [0.038, 1.957, 16.118], [0.041, 3.886, 11.978], [1.903, 3.892, 13.389], [1.92, 5.793, 14.769], [0.022, 5.797, 16.14], [3.859, 7.677, 12.089], [5.859, 7.72, 13.366], [5.935, 1.937, 14.673], [3.848, 1.952, 16.128], [3.845, 3.967, 12.11], [5.86, 3.914, 13.366], [5.84, 5.816, 14.798], [3.857, 5.785, 16.155], [0.0, 0.0, 17.554], [1.94, 0.0, 18.902], [1.94, 1.94, 20.249], [0.0, 1.94, 21.597], [0.0, 0.0, 22.944], [1.94, 0.0, 24.292], [1.94, 1.94, 25.639], [0.0, 1.94, 26.987], [0.0, 0.0, 28.334], [1.94, 0.0, 29.682], [1.94, 1.94, 31.029], [0.0, 1.94, 32.377], [0.0, 3.879, 17.554], [1.94, 3.879, 18.902], [1.94, 5.819, 20.249], [0.0, 5.819, 21.597], [0.0, 3.879, 22.944], [1.94, 3.879, 24.292], [1.94, 5.819, 25.639], [0.0, 5.819, 26.987], [0.0, 3.879, 28.334], [1.94, 3.879, 29.682], [1.94, 5.819, 31.029], [0.0, 5.819, 32.377], [3.879, 0.0, 17.554], [5.819, 0.0, 18.902], [5.819, 1.94, 20.249], [3.879, 1.94, 21.597], [3.879, 0.0, 22.944], [5.819, 0.0, 24.292], [5.819, 1.94, 25.639], [3.879, 1.94, 26.987], [3.879, 0.0, 28.334], [5.819, 0.0, 29.682], [5.819, 1.94, 31.029], [3.879, 1.94, 32.377], [3.879, 3.879, 17.554], [5.819, 3.879, 18.902], [5.819, 5.819, 20.249], [3.879, 5.819, 21.597], [3.879, 3.879, 22.944], [5.819, 3.879, 24.292], [5.819, 5.819, 25.639], [3.879, 5.819, 26.987], [3.879, 3.879, 28.334], [5.819, 3.879, 29.682], [5.819, 5.819, 31.029], [3.879, 5.819, 32.377]]}, "superlattice_after_relaxing": {"cell_A": [[7.758, 0.0, 0.0], [0.0, 7.758, 0.0], [0.0, 0.0, 33.05]], "symbols": ["Si", "Si", "Si", "Si", "Si", "Si", "Si", "Si", "Si", "Si", "Si", "Si", "Si", "Si", "Si", "Si", "Si", "Si", "Si", "Sn", "Si", "Sn", "Si", "Sn", "Si", "Si", "Si", "Si", "Si", "Si", "Sn", "Si", "Si", "Si", "Si", "Si", "Si", "Si", "Si", "Si", "Si", "Si", "Si", "Sn", "Si", "Si", "Si", "Si", "Si", "Si", "Si", "Si", "Si", "Si", "Si", "Si", "Si", "Si", "Si", "Si", "Si", "Si", "Si", "Si", "Si", "Si", "Si", "Si", "Si", "Si", "Si", "Si", "Si", "Si", "Si", "Si", "Si", "Si", "Si", "Si", "Si", "Si", "Si", "Si", "Si", "Si", "Si", "Si", "Si", "Si", "Si", "Si", "Si", "Si", "Si", "Si"], "positions_A": [[-0.004, -0.042, 0.722], [1.926, 7.719, 2.083], [1.825, 1.963, 3.312], [0.063, 1.959, 4.831], [0.146, 7.74, 6.126], [1.886, 7.712, 7.709], [1.828, 1.937, 9.01], [0.038, 1.972, 10.542], [-0.017, 3.91, 0.699], [1.925, 3.906, 2.024], [1.954, 5.777, 3.46], [0.032, 5.79, 4.824], [0.038, 3.891, 6.237], [1.904, 3.916, 7.719], [1.91, 5.815, 9.159], [0.141, 5.811, 10.666], [3.891, 7.752, 0.76], [5.842, 7.732, 2.115], [5.941, 1.933, 3.426], [3.828, 1.956, 4.837], [3.726, 7.648, 6.279], [5.859, 0.065, 7.6], [5.95, 2.069, 9.108], [3.861, 1.965, 10.545], [3.902, 3.876, 0.738], [5.841, 3.892, 2.11], [5.813, 5.81, 3.518], [3.854, 5.779, 4.892], [3.863, 3.962, 6.39], [5.871, 3.833, 7.612], [5.818, 5.719, 9.282], [3.719, 5.806, 10.687], [0.026, 0.013, 11.934], [1.894, 7.758, 13.388], [1.821, 1.931, 14.714], [-0.027, 1.938, 16.128], [0.057, 3.887, 11.977], [1.895, 3.89, 13.443], [1.905, 5.836, 14.792], [-0.01, 5.828, 16.163], [3.85, 7.681, 12.072], [5.859, 7.723, 13.328], [5.931, 1.943, 14.62], [3.901, 1.938, 16.138], [3.823, 3.968, 12.115], [5.86, 3.924, 13.334], [5.85, 5.825, 14.761], [3.884, 5.828, 16.121], [-0.016, 0.006, 17.512], [1.917, -0.018, 18.892], [1.942, 1.942, 20.226], [0.0, 1.941, 21.588], [0.001, 0.013, 22.967], [1.942, 0.004, 24.312], [1.943, 1.939, 25.666], [0.002, 1.939, 27.017], [0.004, -0.001, 28.37], [1.945, 0.0, 29.726], [1.941, 1.934, 31.093], [-0.005, 1.929, 32.446], [-0.011, 3.88, 17.502], [1.918, 3.901, 18.889], [1.906, 5.82, 20.268], [0.002, 5.819, 21.649], [0.001, 3.867, 22.968], [1.942, 3.874, 24.312], [1.94, 5.817, 25.661], [0.002, 5.816, 27.017], [0.003, 3.876, 28.374], [1.945, 3.872, 29.73], [1.953, 5.817, 31.074], [-0.01, 5.819, 32.382], [3.888, -0.12, 17.604], [5.836, -0.023, 18.915], [5.813, 1.943, 20.235], [3.876, 1.941, 21.592], [3.877, 0.001, 22.95], [5.815, 0.004, 24.311], [5.816, 1.939, 25.667], [3.878, 1.939, 27.016], [3.877, 0.002, 28.364], [5.816, 0.002, 29.71], [5.822, 1.93, 31.078], [3.889, 1.93, 32.443], [3.884, 4.006, 17.593], [5.836, 3.906, 18.904], [5.848, 5.818, 20.285], [3.874, 5.819, 21.595], [3.877, 3.879, 22.951], [5.815, 3.874, 24.311], [5.819, 5.818, 25.662], [3.878, 5.816, 27.017], [3.878, 3.873, 28.369], [5.816, 3.871, 29.721], [5.808, 5.821, 31.052], [3.893, 5.819, 32.438]]}, "run_times": ["r²SCAN+rVV10 relaxation of a strained layer in VASP, 2 runs (4 to 32 atoms): 111 to 1,434 s each on 16 vCPUs (AMD EPYC).", "r²SCAN and HSE06 levels of a strained layer in VASP, 2 runs (4 to 32 atoms): 34 to 588 s each on 16 vCPUs (AMD EPYC, Intel Xeon).", "r²SCAN levels of a strained layer, without and with spin–orbit coupling, in VASP, 2 runs (4 to 32 atoms): 35 to 381 s each on 16 vCPUs (AMD EPYC, Intel Xeon).", "r²SCAN relaxation of the superlattice in VASP (96 atoms): 428 s on 60 vCPUs (AMD EPYC)."]}